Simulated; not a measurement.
{"formula": "V6O7F5", "space_group": "P1", "property": "infrared spectrum", "method": {"name": "r²SCAN+U (U = 1 eV on V), from the harmonic vibrations at Γ and the Born charges, with those charges from Berry phases, and with the electronic permittivity in HSE06", "program": "dft", "known_error": "In our tests of r²SCAN on 200 measured infrared and Raman lines of 41 crystals, half of the frequencies were within 1.6% and nine in ten within 7%, soft ones worst, but no intensity was compared with a measurement; none of those tests was on a magnet."}, "notes": ["In our tests HSE06's electronic permittivity was 5% below the measured one in MnO, and 7 to 25% below PBEsol+U's in four oxides.", "By symmetry, the optical modes are 51A, seen in both Raman and infrared spectra.", "Only a few kinds of bond are examined in naming a mode's motion, so it may also stretch others.", "The lines are at their harmonic, transverse frequencies. Stability away from Γ wasn't calculated. Intensities are areas, averaged over directions and for a mole of the formula as it's written. A relative one has the largest as 100. Only the main shares of the kinetic energy are given.", "The remaining notes are on the crystal's structure and ground state.", "In our tests on oxides, the gap in r²SCAN with a U missed measured ones by 0.5 eV on average, and was about as often too wide as too narrow.", "r²SCAN+U can choose the wrong magnetic order, or give one to a crystal that really has none."], "caution": "Some of these results are doubtful; see the notes after them.", "structure": {"cell": {"a": 4.582, "b": 5.531, "c": 7.644, "alpha": 87.08, "beta": 89.19, "gamma": 89.37}, "sites": [["V", "1a", 0, 0, 0], ["V", "1a", -0.001, 0.6703, 0.3307], ["V", "1a", 0.4433, 0.1926, 0.3404], ["V", "1a", 0.4779, 0.5122, 0.9918], ["V", "1a", 0.4871, 0.8647, 0.6866], ["V", "1a", 0.9447, 0.3292, 0.6533], ["O", "1a", 0.1658, 0.973, 0.2375], ["O", "1a", 0.261, 0.1522, 0.5789], ["O", "1a", 0.2864, 0.8094, 0.9004], ["O", "1a", 0.2848, 0.4752, 0.2252], ["O", "1a", 0.6903, 0.5422, 0.7732], ["O", "1a", 0.7754, 0.3831, 0.4357], ["O", "1a", 0.7813, 0.0541, 0.7739], ["F", "1a", 0.1761, 0.311, 0.9002], ["F", "1a", 0.1859, 0.6456, 0.5685], ["F", "1a", 0.6755, 0.204, 0.1012], ["F", "1a", 0.6684, 0.8812, 0.4384], ["F", "1a", 0.7791, 0.7062, 0.1015]], "relaxed_in": "r²SCAN+U (U = 1 eV on V)", "starting_structure": "a calculated one from the Materials Project"}, "values": {"infrared_active_lines": 51, "strongest_line_cm-1": 548, "its_intensity_km_per_mol": 1034, "total_intensity_km_per_mol": 17981, "highest_polar_longitudinal_frequency_cm-1": 785, "lines": [{"frequency_cm-1": 111, "symmetry": "A", "relative_intensity": 0, "raman_active": true, "kinetic_energy": "F 67%, O 32%"}, {"frequency_cm-1": 157, "symmetry": "A", "relative_intensity": 3, "raman_active": true, "kinetic_energy": "V 77%, O 19%"}, {"frequency_cm-1": 159, "symmetry": "A", "relative_intensity": 4, "raman_active": true, "kinetic_energy": "V 55%, F 29%, O 16%"}, {"frequency_cm-1": 171, "symmetry": "A", "relative_intensity": 2, "raman_active": true, "kinetic_energy": "V 50%, F 34%, O 16%"}, {"frequency_cm-1": 182, "symmetry": "A", "relative_intensity": 3, "raman_active": true, "kinetic_energy": "F 62%, V 32%"}, {"frequency_cm-1": 188, "symmetry": "A", "relative_intensity": 16, "raman_active": true, "kinetic_energy": "V 55%, F 29%, O 17%"}, {"frequency_cm-1": 192, "symmetry": "A", "relative_intensity": 7, "raman_active": true, "kinetic_energy": "V 82%"}, {"frequency_cm-1": 206, "symmetry": "A", "relative_intensity": 3, "raman_active": true, "kinetic_energy": "F 47%, O 33%, V 21%"}, {"frequency_cm-1": 213, "symmetry": "A", "relative_intensity": 12, "raman_active": true, "kinetic_energy": "V 48%, F 41%"}, {"frequency_cm-1": 223, "symmetry": "A", "relative_intensity": 17, "raman_active": true, "kinetic_energy": "V 51%, F 34%, O 15%"}, {"frequency_cm-1": 232, "symmetry": "A", "relative_intensity": 66, "raman_active": true, "kinetic_energy": "V 66%, F 24%"}, {"frequency_cm-1": 240, "symmetry": "A", "relative_intensity": 3, "raman_active": true, "kinetic_energy": "F 60%, V 31%"}, {"frequency_cm-1": 254, "symmetry": "A", "relative_intensity": 44, "raman_active": true, "kinetic_energy": "O 36%, F 32%, V 31%"}, {"frequency_cm-1": 258, "symmetry": "A", "relative_intensity": 31, "raman_active": true, "kinetic_energy": "F 37%, O 36%, V 27%"}, {"frequency_cm-1": 266, "symmetry": "A", "relative_intensity": 27, "raman_active": true, "kinetic_energy": "V 58%, O 31%"}, {"frequency_cm-1": 274, "symmetry": "A", "relative_intensity": 21, "raman_active": true, "kinetic_energy": "V 47%, O 35%, F 18%"}, {"frequency_cm-1": 278, "symmetry": "A", "relative_intensity": 18, "raman_active": true, "kinetic_energy": "V 59%, O 26%"}, {"frequency_cm-1": 297, "symmetry": "A", "relative_intensity": 19, "raman_active": true, "kinetic_energy": "O 40%, F 33%, V 26%"}, {"frequency_cm-1": 304, "symmetry": "A", "relative_intensity": 17, "raman_active": true, "kinetic_energy": "F 37%, O 34%, V 29%"}, {"frequency_cm-1": 316, "symmetry": "A", "relative_intensity": 5, "raman_active": true, "kinetic_energy": "O 40%, V 32%, F 28%"}, {"frequency_cm-1": 320, "symmetry": "A", "relative_intensity": 13, "raman_active": true, "kinetic_energy": "F 39%, V 33%, O 28%", "motion": "stretches V–F"}, {"frequency_cm-1": 331, "symmetry": "A", "relative_intensity": 31, "raman_active": true, "kinetic_energy": "O 45%, V 33%, F 22%"}, {"frequency_cm-1": 337, "symmetry": "A", "relative_intensity": 29, "raman_active": true, "kinetic_energy": "O 45%, V 32%, F 24%"}, {"frequency_cm-1": 341, "symmetry": "A", "relative_intensity": 37, "raman_active": true, "kinetic_energy": "V 51%, O 34%"}, {"frequency_cm-1": 352, "symmetry": "A", "relative_intensity": 38, "raman_active": true, "kinetic_energy": "O 55%, F 25%, V 20%"}, {"frequency_cm-1": 357, "symmetry": "A", "relative_intensity": 13, "raman_active": true, "kinetic_energy": "F 44%, O 34%, V 22%", "motion": "stretches V–F"}, {"frequency_cm-1": 363, "symmetry": "A", "relative_intensity": 11, "raman_active": true, "kinetic_energy": "V 51%, F 32%, O 17%"}, {"frequency_cm-1": 370, "symmetry": "A", "relative_intensity": 20, "raman_active": true, "kinetic_energy": "O 50%, F 36%"}, {"frequency_cm-1": 388, "symmetry": "A", "relative_intensity": 27, "raman_active": true, "kinetic_energy": "V 54%, F 27%, O 20%"}, {"frequency_cm-1": 393, "symmetry": "A", "relative_intensity": 61, "raman_active": true, "kinetic_energy": "V 49%, O 28%, F 23%", "motion": "stretches V–F"}, {"frequency_cm-1": 402, "symmetry": "A", "relative_intensity": 46, "raman_active": true, "kinetic_energy": "O 45%, F 44%", "motion": "stretches V–F"}, {"frequency_cm-1": 409, "symmetry": "A", "relative_intensity": 29, "raman_active": true, "kinetic_energy": "O 49%, V 27%, F 25%", "motion": "stretches V–O and V–F"}, {"frequency_cm-1": 415, "symmetry": "A", "relative_intensity": 21, "raman_active": true, "kinetic_energy": "F 44%, V 40%, O 16%", "motion": "stretches V–F"}, {"frequency_cm-1": 427, "symmetry": "A", "relative_intensity": 27, "raman_active": true, "kinetic_energy": "O 40%, F 34%, V 26%", "motion": "stretches V–F and V–O"}, {"frequency_cm-1": 439, "symmetry": "A", "relative_intensity": 72, "raman_active": true, "kinetic_energy": "O 53%, V 36%", "motion": "stretches V–O"}, {"frequency_cm-1": 453, "symmetry": "A", "relative_intensity": 84, "raman_active": true, "kinetic_energy": "O 39%, F 31%, V 30%", "motion": "stretches V–F and V–O"}, {"frequency_cm-1": 457, "symmetry": "A", "relative_intensity": 66, "raman_active": true, "kinetic_energy": "F 56%, O 23%, V 21%", "motion": "stretches V–F"}, {"frequency_cm-1": 472, "symmetry": "A", "relative_intensity": 45, "raman_active": true, "kinetic_energy": "F 35%, O 35%, V 30%", "motion": "stretches V–F"}, {"frequency_cm-1": 478, "symmetry": "A", "relative_intensity": 84, "raman_active": true, "kinetic_energy": "O 74%, V 16%", "motion": "stretches V–O"}, {"frequency_cm-1": 484, "symmetry": "A", "relative_intensity": 76, "raman_active": true, "kinetic_energy": "F 57%, O 32%", "motion": "stretches V–F"}, {"frequency_cm-1": 497, "symmetry": "A", "relative_intensity": 49, "raman_active": true, "kinetic_energy": "O 72%", "motion": "stretches V–O"}, {"frequency_cm-1": 516, "symmetry": "A", "relative_intensity": 99, "raman_active": true, "kinetic_energy": "F 63%, V 21%, O 16%", "motion": "stretches V–F"}, {"frequency_cm-1": 542, "symmetry": "A", "relative_intensity": 48, "raman_active": true, "kinetic_energy": "O 64%, F 22%", "motion": "stretches V–O"}, {"frequency_cm-1": 544, "symmetry": "A", "relative_intensity": 71, "raman_active": true, "kinetic_energy": "O 70%, F 22%", "motion": "stretches V–O"}, {"frequency_cm-1": 548, "symmetry": "A", "relative_intensity": 100, "raman_active": true, "kinetic_energy": "O 75%", "motion": "stretches V–O"}, {"frequency_cm-1": 562, "symmetry": "A", "relative_intensity": 42, "raman_active": true, "kinetic_energy": "O 82%", "motion": "stretches V–O"}, {"frequency_cm-1": 620, "symmetry": "A", "relative_intensity": 83, "raman_active": true, "kinetic_energy": "O 89%", "motion": "stretches V–O"}, {"frequency_cm-1": 625, "symmetry": "A", "relative_intensity": 44, "raman_active": true, "kinetic_energy": "O 75%, V 19%", "motion": "stretches V–O"}, {"frequency_cm-1": 638, "symmetry": "A", "relative_intensity": 28, "raman_active": true, "kinetic_energy": "O 78%, V 17%", "motion": "stretches V–O"}, {"frequency_cm-1": 667, "symmetry": "A", "relative_intensity": 16, "raman_active": true, "kinetic_energy": "O 89%", "motion": "stretches V–O"}, {"frequency_cm-1": 708, "symmetry": "A", "relative_intensity": 11, "raman_active": true, "kinetic_energy": "O 89%", "motion": "stretches V–O"}]}, "ground_state": {"method": "r²SCAN+U", "program": "dft", "energy_above_hull_meV_per_atom": 29, "magnetic_order": "ferromagnetic"}, "notes_on_the_results": {"notes": ["The second strongest line, at 516 cm⁻¹, is 99% as strong as the strongest, so a small error could make them change places.", "The Born charges, as means over directions and each element's atoms, are 3.89 for V, −2.34 for O and −1.39 for F. A line's dipole needn't follow from the mean Born charges, since their principal values run from 2.00 to 6.52 for V, from −6.72 to −0.45 for O and from −2.47 to −0.59 for F."]}, "run_times": {"this_property": ["r²SCAN+U finite-difference Γ-point phonons with their ground state (18 atoms, 192 k-points, spin-polarised): 92 min on 16 vCPUs (Intel Xeon).", "r²SCAN+U single point with Berry-phase polarisation, 109 runs (18 atoms, 280 k-points, spin-polarised): 58 s to 2.8 min each on 16 vCPUs (Intel Xeon), summing to 3.0 h.", "HSE06 single point (18 atoms, 48 k-points, spin-polarised): 45 min on 16 vCPUs (Intel Xeon).", "HSE06 DFPT permittivity and Born charges with their ground state (18 atoms, 48 k-points, further k-points of its own for the field's response, spin-polarised): 15 min on 32 vCPUs (Intel Xeon).", "Together these used 93 vCPU-hours."]}}